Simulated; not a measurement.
{"formula": "EuPtSi", "space_group": "P2_13", "property": "Raman spectrum", "method": {"name": "harmonic modes at Γ, from force constants by displacements in r²SCAN", "program": "The DFT code, with our own scripts for the modes and their symmetries", "known_error": "In our tests on 8 metals, half of 23 measured Raman lines were met within 2.1%, but three were 13 to 15% off."}, "notes": ["Only a few kinds of bond are examined in naming a mode's motion, so it may also stretch others.", "The lines' areas aren't calculated.", "Scattering by magnons is left out.", "The k-points can move a metal's low modes far: in our tests a denser mesh raised one by half in one metal, and made a large imaginary one real in another.", "The values leave out spin–orbit coupling.", "The remaining notes are on the crystal's structure and ground state.", "r²SCAN puts Eu's filled 4f levels too high, which narrows the gap of a compound of divalent Eu or closes it, and its volume can be 5% too small.", "r²SCAN can choose the wrong magnetic order in a metal."], "caution": "Some of these results are doubtful; see the notes after them.", "structure": {"cell": {"a": 6.419}, "sites": [["Eu", "4a", 0.1241, 0.1241, 0.1241], ["Pt", "4a", 0.8336, 0.8336, 0.8336], ["Si", "4a", 0.4153, 0.4153, 0.4153]], "relaxed_in": "r²SCAN", "starting_structure": "a calculated one from the Materials Project"}, "values": {"lines_allowed_by_symmetry": 14, "strongest_line_cm-1": null, "strongest_line_percent_of_area": null, "strongest_line_efficiency_1e-9_per_cm_per_sr": null, "total_efficiency_1e-9_per_cm_per_sr": null, "lines": [{"frequency_cm-1": 56, "symmetry": "E", "kinetic_energy_and_motion": "Pt 64%, Eu 27%"}, {"frequency_cm-1": 63, "symmetry": "A", "kinetic_energy_and_motion": "Eu 94%"}, {"frequency_cm-1": 77, "symmetry": "A", "kinetic_energy_and_motion": "Pt 95%"}, {"frequency_cm-1": 78, "symmetry": "T", "kinetic_energy_and_motion": "Eu 56%, Pt 40%"}, {"frequency_cm-1": 89, "symmetry": "T", "kinetic_energy_and_motion": "Eu 87%"}, {"frequency_cm-1": 91, "symmetry": "T", "kinetic_energy_and_motion": "Eu 61%, Pt 38%"}, {"frequency_cm-1": 92, "symmetry": "E", "kinetic_energy_and_motion": "Eu 73%, Pt 25%"}, {"frequency_cm-1": 100, "symmetry": "T", "kinetic_energy_and_motion": "Eu 51%, Pt 49%"}, {"frequency_cm-1": 135, "symmetry": "T", "kinetic_energy_and_motion": "Pt 93%"}, {"frequency_cm-1": 192, "symmetry": "A", "kinetic_energy_and_motion": "Si 99%"}, {"frequency_cm-1": 214, "symmetry": "T", "kinetic_energy_and_motion": "Si 93%"}, {"frequency_cm-1": 384, "symmetry": "E", "kinetic_energy_and_motion": "Si 89%; stretches Pt–Si"}, {"frequency_cm-1": 388, "symmetry": "T", "kinetic_energy_and_motion": "Si 90%; stretches Pt–Si"}, {"frequency_cm-1": 401, "symmetry": "T", "kinetic_energy_and_motion": "Si 98%; stretches Pt–Si"}], "optical_modes_by_where_symmetry_allows_them": {"Raman": "3A + 3E", "Raman and infrared": "8T"}}, "ground_state": {"method": "r²SCAN", "program": "dft", "energy_above_hull_meV_per_atom": 0, "magnetic_order": "ferromagnetic", "kind_of_order_is_decided_in_this_method": false}, "notes_on_the_results": {"notes": ["In r²SCAN the crystal has no gap, so any laser would be in resonance.", "A separate calculation of its harmonic spectrum, by frozen waves, found no imaginary mode at its own wavevectors.", "The remaining notes are on the crystal's structure and ground state.", "Learned potentials relaxed some other structures of this formula and put them higher, and DFT didn't calculate them, so one may still be lower.", "The magnetic order is undecided, since the lowest states are too close to rank with confidence.", "Spin–orbit coupling takes the ground state's density of states at the Fermi level from 0.50 to 1.16 per eV per atom. So large a change may come from a sharp peak, and is then unreliable."]}, "run_times": {"this_property": ["r²SCAN finite-difference Γ-point phonons with their ground state (12 atoms, 432 k-points, spin-polarised): 17 min on 16 vCPUs (Intel Xeon)."]}}